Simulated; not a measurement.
{"formula": "SrAl2Cl8", "space_group": "I4_1/acd", "property": "phonon spectrum", "method": {"name": "harmonic phonons by finite displacements in r²SCAN+rVV10", "program": "Our DFT code for the forces and phonopy 4.13 for the interpolation, with our own scripts for the force constants and sums", "known_error": "In our tests of r²SCAN, 11 of 136 crystals with a measured structure had an imaginary mode, and in 7 crystals whose lowest mode was at 20i to 73i cm⁻¹, VASP's lay within 9 cm⁻¹ of it."}, "notes": ["The force constants are from frozen waves at 3 distinct wavevectors, on a superlattice that is at least 15 Å across.", "The LO–TO splitting is from Born charges and ε∞ found by perturbation theory in our DFT code with r²SCAN.", "The zone's boundary is listed only where a wave doubles the cell.", "The dispersion's lines are in the reciprocal axes of the conventional cell, and run from Γ up to the wave that doubles the primitive cell. A point with * is interpolated, which is least sure for the lowest branches, and can make a real mode imaginary. At ζ = 0 the longitudinal modes have their shift for that direction. Only the lowest and the highest modes are listed, and … stands for the rest.", "A negative frequency is an imaginary one.", "Wavevectors q are in the reciprocal axes of the conventional cell.", "The remaining notes are on the crystal's structure and ground state.", "A real form can lie above another if it is made at high pressure or temperature. DFT can also misrank two forms, as r²SCAN puts rutile above anatase, and hcp Co above bcc.", "The gap of a halide in r²SCAN+rVV10 is typically 25 to 35% too narrow, by our tests."], "caution": "Some of these results are doubtful; see the notes after them.", "values": {"has_imaginary_modes": true, "most_imaginary_frequency_cm-1": -21, "most_imaginary_at": "q = (0, 0, 1)", "highest_frequency_cm-1": 548, "optical_frequencies_at_gamma_cm-1": [-7, -7, 19, 19, 27, 36, 36, 36, 36, 38, 42, 42, 43, 43, 43, 44, 49, 51, 52, 54, 57, 57, 59, 60, 60, 66, 71, 71, 74, 74, 74, 80, 81, 81, 81, 84, 86, 89, 90, 90, 97, 98, 99, 99, 101, 101, 105, 107, 110, 111, 114, 116, 117, 117, 118, 118, 120, 120, 120, 127, 127, 127, 127, 141, 143, 162, 162, 165, 165, 165, 167, 172, 172, 173, 177, 178, 178, 180, 180, 180, 181, 183, 183, 186, 186, 186, 187, 192, 192, 205, 205, 206, 216, 216, 216, 217, 226, 349, 352, 352, 354, 356, 359, 359, 361, 481, 481, 484, 485, 485, 485, 487, 488, 488, 490, 494, 494, 495, 507, 510, 510, 518, 521, 521, 525, 532, 532, 545, 548], "frequencies_at_zone_boundary_cm-1": {"q = (0, 0, 1)": [-21, -21, 16, 16, 26, 26, 30, 30, 32, 32, 36, 36, 37, 37, 43, 43, 48, 48, 49, 49, 56, 56, 59, 59, 60, 60, 62, 62, 62, 62, 71, 71, 72, 72, 79, 79, 84, 84, 89, 89, 89, 89, 95, 95, 97, 97, 99, 99, 103, 103, 104, 104, 108, 108, 110, 110, 112, 112, 117, 117, 119, 119, 135, 135, 142, 142, 146, 146, 163, 163, 167, 167, 167, 167, 167, 167, 170, 170, 177, 177, 178, 178, 182, 182, 183, 183, 189, 189, 189, 189, 192, 192, 206, 206, 216, 216, 216, 216, 222, 222, 351, 351, 352, 352, 358, 358, 359, 359, 480, 480, 484, 484, 487, 487, 490, 490, 492, 492, 493, 493, 501, 501, 512, 512, 523, 523, 528, 528, 537, 537, 547, 547], "q = (1/2, 1/2, 0)": [2, 2, 19, 19, 24, 24, 25, 25, 28, 28, 36, 36, 37, 37, 38, 38, 39, 39, 46, 46, 51, 51, 57, 57, 60, 60, 68, 68, 73, 73, 75, 75, 78, 78, 79, 79, 82, 82, 85, 85, 87, 87, 92, 92, 94, 94, 101, 101, 103, 103, 108, 108, 110, 110, 112, 112, 114, 114, 118, 118, 120, 120, 135, 135, 136, 136, 140, 140, 163, 163, 165, 165, 166, 166, 171, 171, 171, 171, 176, 176, 181, 181, 182, 182, 184, 184, 187, 187, 189, 189, 193, 193, 210, 210, 211, 211, 217, 217, 218, 218, 353, 353, 355, 355, 356, 356, 357, 357, 483, 483, 484, 484, 487, 487, 490, 490, 492, 492, 493, 493, 509, 509, 510, 510, 523, 523, 524, 524, 538, 538, 542, 542]}, "dispersion_cm-1": {"(ζ, 0, 0)": {"ζ = 0": [-7, -6, 0, 0, 0, 19, 19, 27, 36, 36, 36, 36, 38, 42, 42, 43, 43, 43, 44, 49, 51, "…", 525, 531, 532, 532, 545, 548], "ζ = 1/2*": [-10, 7, 14, 19, 22, 24, 24, 26, 29, 31, 32, 37, 38, 38, 40, "…", 528, 534, 538, 541, 546], "ζ = 1": [-21, -21, 16, 16, 26, 26, 30, 30, 32, 32, 36, 36, 37, 37, 43, 43, 48, 48, 49, 49, 56, 56, 59, 59, 60, 60, 62, 62, 63, 63, "…", 512, 512, 523, 523, 528, 528, 537, 537, 547, 547]}, "(ζ, ζ, 0)": {"ζ = 0": [-7, -6, 0, 0, 0, 19, 19, 27, 36, 36, 36, 36, 38, 42, 42, 43, 43, 43, 44, 49, 51, "…", 525, 531, 532, 532, 545, 548], "ζ = 1/4*": [-7, -4, 10, 16, 19, 24, 25, 28, 28, 30, 35, 36, 38, 39, 40, "…", 530, 533, 535, 543, 547], "ζ = 7/24*": [-8, -5, 13, 17, 20, 22, 26, 27, 29, 31, 35, 37, 39, 40, 40, "…", 529, 534, 536, 542, 546], "ζ = 1/2": [2, 2, 19, 19, 24, 24, 25, 25, 28, 28, 36, 36, 37, 37, 38, 38, 39, 39, 46, 46, 51, 51, 57, 57, 60, 60, 68, 68, 73, 73, "…", 510, 510, 523, 523, 524, 524, 538, 538, 542, 542]}, "(0, 0, ζ)": {"ζ = 0": [-7, -7, 0, 0, 0, 19, 19, 27, 36, 36, 36, 36, 38, 42, 42, 43, 43, 43, 44, 49, 51, 52, "…", 525, 532, 532, 545, 548, 548], "ζ = 1/2*": [-16, -16, 11, 11, 23, 23, 26, 31, 32, 34, 34, 36, 37, 39, 39, 46, 46, 47, 47, 49, 53, 53, "…", 529, 530, 530, 545, 546, 548], "ζ = 1": [-21, -21, 16, 16, 26, 26, 30, 30, 32, 32, 36, 36, 37, 37, 43, 43, 48, 48, 49, 49, 56, 56, 59, 59, 60, 60, 62, 62, 63, 63, "…", 512, 512, 523, 523, 528, 528, 537, 537, 547, 547]}}, "density_of_states": {"bin_width_cm-1": 40, "percent_of_modes": [11, 16, 19, 5, 18, 6, 0, 0, 6, 0, 0, 0, 12, 6], "percent_imaginary": 0.8}, "mean_frequency_cm-1": null, "zero_point_energy_meV_per_atom": null, "vibrational_entropy_J_per_K_mol_atoms": null, "isochoric_heat_capacity_J_per_K_mol_atoms": null}, "structure": {"origin_choice": 2, "cell": {"a": 11.23, "c": 20.576}, "sites": [["Sr", "8b", 0, 0.25, 0.125], ["Al", "16e", 0.0346, 0, 0.25], ["Cl", "32g", 0.0708, 0.0064, 0.8365], ["Cl", "32g", 0.0931, 0.1085, 0.0124]], "relaxed_in": "r²SCAN+rVV10", "starting_structure": "a calculated one from the Materials Project"}, "ground_state": {"method": "r²SCAN+rVV10", "program": "our DFT code", "energy_above_hull_meV_per_atom": 11, "magnetic_order": "none"}, "notes_on_the_results": {"notes": ["There are imaginary modes at 2 of the 3 wavevectors that were calculated. The lowest calculated mode is 21i cm⁻¹ at the zone-boundary point q = (0, 0, 1). It has 96% of its kinetic energy on Cl. Cl moves furthest. So the crystal would probably distort at 0 K, unless zero-point motion prevents it. Heat can make such a structure stable, which harmonic phonons can't show.", "The optical frequencies at Γ are without the shift of the longitudinal modes, which takes none above the highest.", "The sums over the modes don't count as values, since they need every mode to be real. With every imaginary mode, which is 0.8% of all, taken as a real one of the same size, the sums over the zone give a mean frequency of 198 cm⁻¹, a zero-point energy of 36.8 meV per atom, and at 298 K an entropy of 37.4 and a heat capacity of 22.3 J/(K·mol of atoms). The lowest gap in the spectrum runs from 148 to 162 cm⁻¹.", "The remaining notes are on the crystal's structure and ground state.", "The crystal lies 11 meV per atom above another structure of this formula, one from the Materials Project in space group P2/c."]}, "run_times": {"this_property": ["Our DFT code, r²SCAN+rVV10 single point (44 atoms, 2×2×2 k-mesh): 33 s on 4 vCPUs (AMD EPYC).", "Our DFT code, r²SCAN+rVV10 single point, 45 runs: from 15 s (44 atoms, 2×2×2 k-mesh) to 41 s (88 atoms, 4 k-points) on 16 vCPUs, summing to 20 min.", "Our DFT code, r²SCAN DFPT permittivity and Born charges with their ground state (44 atoms, 2×2×2 k-mesh, further k-points of its own for the field's response): 48 s on 16 vCPUs (AMD EPYC).", "phonopy, phonon spectrum and thermal properties from given force constants (44 atoms): 10 s on 4 vCPUs (AMD EPYC).", "phonopy, phonon density of states from given force constants (44 atoms): 4 s on 4 vCPUs (AMD EPYC).", "phonopy, phonon dispersion from given force constants (44 atoms): 2 s on 4 vCPUs (AMD EPYC).", "Together these used 5.6 vCPU-hours."]}}